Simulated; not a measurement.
{"formula": "CaMg2Sn2", "space_group": "P4/nmm", "property": "Bader charges", "method": {"name": "r²SCAN, with Bader's analysis of the density", "program": "our DFT code", "known_error": "In our tests on over 100 crystals, our DFT code's and VASP's mean charges of an element differed by 0.01 e in the median, and by about 0.3 e at most, in perchlorates, where our DFT code's match a calculation with all the electrons."}, "notes": ["Sites are numbered by element in the order of the structure's list, and are given only where an element's atoms differ by 0.05 e or more.", "A Bader charge is not an oxidation state: in a salt it's usually smaller, and in an alloy it also counts how the atoms share the space.", "Our own script averages the atoms' charges, and gives any maximum of the density on a bond between two like atoms of a non-metal or metalloid to those atoms.", "Electrons between the atoms, as in an electride, count as an atom's unless the density has a maximum there.", "The values leave out spin–orbit coupling."], "structure": {"origin_choice": 2, "cell": {"a": 4.69, "c": 12.201}, "sites": [["Ca", "2c", 0.25, 0.25, 0.2484], ["Mg", "2a", 0.75, 0.25, 0], ["Mg", "2c", 0.25, 0.25, 0.6385], ["Sn", "2b", 0.75, 0.25, 0.5], ["Sn", "2c", 0.25, 0.25, 0.8597]], "relaxed_in": "r²SCAN", "starting_structure": "a calculated one from the Alexandria database"}, "values": {"mean_charges_e": {"Ca": 1.42, "Mg": 1.47, "Sn": -2.18}, "charges_of_unlike_sites_e": {"Sn1": -1.47, "Sn2": -2.88}, "mean_basin_volumes_Å3": {"Ca": 17.5, "Mg": 7.9, "Sn": 50.4}}, "ground_state": {"method": "r²SCAN", "program": "our DFT code", "energy_above_hull_meV_per_atom": 77, "magnetic_order": "none"}, "notes_on_the_results": {"notes": ["The remaining notes are on the crystal's structure and ground state.", "Another structure of this formula, one built by analogy with a form of BaMg₂Sn₂, in space group P4/nmm too but with its atoms arranged differently, lies 10 meV per atom below the crystal."]}, "run_times": {"this_property": ["Our DFT code, r²SCAN single point with Bader charges (10 atoms, 324 k-points): 18 s on 4 vCPUs (Intel Xeon)."]}}